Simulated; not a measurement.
{"material": "amorphous SiO₂/largely crystalline HfO₂ with an oxide layer of 50% Ce and 50% Po", "family": "dipole layers between amorphous silica and largely crystalline hafnia", "design": {"dopant": "Ce", "codopant": "Po", "share": 50}, "added_cations_1e14_per_cm2": {"Ce": 3.63, "Po": 3.63}, "method": "Learned potentials made this structure. NEP89 quenched the two films, and PET-MAD relaxed them, and then, with every mass set to 25 u, melted the middle of the stack at 5000 K, held it at 3200 K for 4.5 ps, cooled it to 1400 K in 9 ps and then to 100 K, and relaxed it. r²SCAN at 500 eV (PAW, Γ point, dipole correction) then relaxed it for up to 12 steps, towards 0.12 eV/Å. Atoms tagged 0 stayed where the potentials put them, and those tagged 2 moved as one body. The undoped stacks' and crystalline oxides' values were calculated beforehand in the DFT code, with the same PAW files. A threshold shift is the vacuum step of a blank, which is the same stack with a layer of HfO₂, less this stack's.", "check_against_measurements": "This method missed its check: for six elements, differences between mean shifts were 0.32 V off, where 0.25 was allowed and predicting no change gives 0.44. That supports a large change's direction, and not its size. The other quantities are unchecked. No measured shift was compared for Ce. No measured shift was compared for Po.", "limits": "There is no silicon channel, gate metal or fixed charge, and the layer was put at the interface by hand. The potentials have no explicit long-range electrostatics. PET-MAD's energies favour large dipoles more than r²SCAN's do, so it probably exaggerates differences between layers. The slab's free faces can set its gap. The melt's height is fixed by an assumed volume for each oxide, which the added thickness mostly repeats.", "note": "This is one small glass. Its step scatters from glass to glass by 0.6 to 1.2 V, depending on the layer, so only the mean of many is a prediction. A state's shares are as the DFT code divides it among the atoms, and another division would give other shares.", "zero_of_the_shifts": "The blank only adds HfO₂ to HfO₂, which should shift nothing, yet its vacuum step lies 0.26 ± 0.05 V from that of the stack with no layer, for an unknown cause. So the zero of these shifts is unsure by about that much, and those from the blank were mostly more negative than the measured ones.", "threshold_shift_of_all_cells_V": {"mean": -0.741, "standard_error": 0.06, "cells": 122, "mean_from_the_stack_with_no_layer": -0.474}, "r2SCAN": {"vacuum_step_hafnia_less_silica_eV": -1.131, "slab_gap_eV": 1.261, "highest_filled_state_shares": {"O": 0.95, "Si": 0.0, "Hf": 0.04, "Ce": 0.0, "Po": 0.0}, "lowest_empty_state_shares": {"O": 0.05, "Si": 0.0, "Hf": 0.0, "Ce": 0.95, "Po": 0.0}, "threshold_shift_V": -0.546, "largest_force_left_eV_per_angstrom": 0.079, "dopants": {"Ce": {"effective_coordination_number": 5.05, "oxygen_bond_angstrom": 2.248, "share_of_its_oxygens_on_Si": 0.35, "share_of_its_oxygens_on_Hf": 0.7}, "Po": {"effective_coordination_number": 4.94, "oxygen_bond_angstrom": 2.177, "share_of_its_oxygens_on_Si": 0.32, "share_of_its_oxygens_on_Hf": 0.79}}, "Si_O_Si_bridges": 40, "oxygens_on_one_Si": 17, "O_O_bonds": 0}, "structure_from_the_learned_potentials": {"cell_angstrom": [10.5, 10.5, 30.0], "elements": "O O O O Si O O Si Si Si O O Si O O O O Si Si O O O O O Si Si O Si O O O O O Si Si Si O Si Si Si Si O O O O O O Si O O O O O O O O O O Si Si Si O O Si O O Si O O O Si O O O Hf O O Hf O O O Hf O O Hf O Hf Hf O O O O Hf Hf Hf O O O Hf Hf O O O O O O O Hf Hf Hf Hf O O Hf Hf O O O O Hf O O Hf Hf O Hf O Hf O O O Hf O O O O O O Hf O O O O O O O Ce O Ce O O O O O Ce Po O O Ce Po O O O O O Po O Po", "tags": "010010111110011101101110100110101000000001110010011010100001000001101110212112121222212221121112211222222211111112221111121121121212121222221211111111111111111111111111", "positions_angstrom": [[6.782, 2.084, 7.715], [9.508, 8.514, 10.897], [2.41, 1.189, 8.512], [6.141, 0.869, 5.475], [2.937, 9.489, 10.802], [6.708, 7.78, 6.744], [9.208, 5.989, 16.691], [9.618, 1.217, 12.053], [9.671, 4.843, 9.896], [5.374, 7.315, 11.071], [2.385, 3.738, 12.571], [4.824, 8.987, 5.596], [7.979, 6.825, 7.162], [0.609, 5.29, 19.528], [4.863, 5.953, 10.199], [0.389, 4.633, 10.945], [10.348, 5.186, 8.397], [2.93, 1.904, 9.883], [8.409, 7.564, 10.116], [9.706, 1.882, 8.118], [1.534, 2.418, 10.444], [7.604, 4.368, 13.077], [8.801, 6.065, 10.518], [5.014, 4.557, 7.912], [3.208, 9.532, 15.266], [10.426, 5.354, 6.782], [1.465, 5.712, 6.33], [1.124, 3.386, 11.676], [2.369, 9.208, 9.339], [2.702, 5.34, 8.607], [8.543, 3.643, 10.053], [10.083, 3.88, 6.225], [3.529, 9.537, 16.911], [9.359, 0.531, 8.952], [7.016, 2.098, 6.102], [4.957, 0.007, 6.203], [5.346, 5.989, 5.654], [6.513, 0.741, 8.572], [1.21, 9.049, 8.235], [5.143, 7.518, 6.263], [9.977, 2.309, 6.571], [6.822, 7.842, 10.48], [10.106, 10.319, 12.73], [10.286, 3.528, 17.591], [9.336, 6.486, 6.286], [7.905, 10.429, 8.59], [3.401, 0.6, 10.822], [2.366, 6.455, 7.48], [0.948, 1.643, 6.236], [3.016, 0.42, 14.501], [6.216, 1.31, 10.064], [7.331, 5.355, 7.351], [1.653, 9.094, 11.746], [8.602, 1.874, 5.762], [3.936, 3.294, 9.856], [1.222, 7.476, 8.026], [6.362, 3.542, 5.702], [3.753, 7.246, 7.126], [2.174, 0.802, 6.916], [2.72, 4.868, 15.645], [5.979, 4.816, 6.632], [10.334, 9.829, 8.511], [5.356, 10.391, 7.801], [4.13, 4.898, 9.228], [1.809, 9.721, 6.888], [4.241, 8.503, 11.024], [3.723, 2.636, 17.233], [3.577, 0.885, 6.096], [9.483, 0.928, 10.485], [4.609, 2.332, 15.934], [0.073, 8.815, 12.164], [8.545, 7.534, 8.481], [7.529, 5.446, 22.698], [0.369, 0.124, 16.078], [2.277, 6.565, 22.995], [2.347, 6.991, 20.612], [8.503, 0.064, 17.246], [9.279, 1.313, 22.996], [9.159, 6.517, 20.89], [7.527, 7.972, 22.506], [2.058, 3.062, 15.298], [4.027, 3.981, 24.095], [4.019, 2.724, 22.512], [5.777, 7.937, 24.458], [2.277, 1.316, 22.996], [8.684, 3.936, 19.858], [5.779, 6.563, 22.99], [4.026, 9.23, 24.093], [2.28, 5.131, 24.525], [9.412, 2.171, 15.226], [4.193, 6.951, 18.63], [0.524, 7.971, 22.509], [7.419, 2.239, 20.264], [2.506, 5.822, 18.539], [4.284, 2.984, 20.435], [5.78, 5.129, 24.518], [0.525, 2.722, 22.514], [9.106, 8.311, 18.845], [7.418, 5.547, 20.39], [5.778, 1.314, 22.995], [9.278, 2.686, 24.466], [2.275, 7.938, 24.464], [5.777, 10.378, 24.521], [2.278, 10.38, 24.522], [4.027, 0.199, 22.703], [7.527, 2.722, 22.511], [2.431, 1.687, 17.458], [8.418, 4.282, 17.467], [9.385, 10.387, 19.218], [7.952, 7.503, 17.305], [4.177, 7.849, 20.422], [3.978, 4.608, 14.617], [3.13, 6.362, 16.39], [0.527, 9.227, 24.094], [7.528, 9.226, 24.092], [9.278, 10.376, 24.523], [1.216, 5.302, 15.206], [0.587, 9.464, 20.038], [5.836, 6.759, 20.888], [0.615, 2.088, 16.453], [8.991, 8.369, 15.811], [7.528, 0.197, 22.704], [7.574, 2.639, 14.394], [4.719, 7.785, 16.693], [9.277, 7.935, 24.461], [0.237, 7.418, 19.92], [4.61, 2.362, 18.545], [7.529, 3.98, 24.091], [2.868, 4.248, 19.868], [9.276, 5.129, 24.52], [5.666, 1.502, 20.951], [0.528, 3.978, 24.098], [2.414, 1.555, 20.542], [5.776, 2.689, 24.463], [7.358, 5.832, 18.445], [0.528, 0.195, 22.703], [0.53, 5.444, 22.705], [2.276, 2.688, 24.468], [9.28, 6.563, 22.992], [4.019, 7.974, 22.509], [9.264, 1.393, 20.782], [4.027, 5.448, 22.704], [3.985, 9.692, 19.918], [6.968, 0.929, 15.369], [4.478, 8.578, 14.872], [0.045, 2.454, 12.478], [6.866, 3.024, 11.219], [0.244, 1.246, 18.566], [0.483, 7.226, 15.482], [7.403, 2.495, 18.16], [1.159, 7.277, 18.107], [7.304, 4.045, 15.781], [1.871, 8.641, 15.03], [6.355, 6.747, 15.957], [6.12, 5.5, 14.184], [6.478, 0.614, 17.491], [10.396, 7.762, 13.342], [6.33, 8.797, 17.542], [0.438, 3.276, 19.948], [3.594, 2.421, 13.96], [3.069, 4.181, 17.216], [6.072, 3.992, 20.454], [5.619, 6.734, 12.548], [5.767, 2.813, 13.205], [8.14, 1.62, 12.607], [2.283, 0.056, 19.043], [7.393, 0.278, 19.454], [9.066, 10.371, 15.206]]}, "structure_after_r2SCAN": {"cell_angstrom": [10.5, 10.5, 30.0], "elements": "O O O O Si O O Si Si Si O O Si O O O O Si Si O O O O O Si Si O Si O O O O O Si Si Si O Si Si Si Si O O O O O O Si O O O O O O O O O O Si Si Si O O Si O O Si O O O Si O O O Hf O O Hf O O O Hf O O Hf O Hf Hf O O O O Hf Hf Hf O O O Hf Hf O O O O O O O Hf Hf Hf Hf O O Hf Hf O O O O Hf O O Hf Hf O Hf O Hf O O O Hf O O O O O O Hf O O O O O O O Ce O Ce O O O O O Ce Po O O Ce Po O O O O O Po O Po", "tags": "010010111110011101101110100110101000000001110010011010100001000001101110212112121222212221121112211222222211111112221111121121121212121222221211111111111111111111111111", "positions_angstrom": [[6.782, 2.084, 7.715], [9.416, 8.542, 10.858], [2.41, 1.189, 8.512], [6.141, 0.869, 5.475], [2.843, 9.546, 10.824], [6.708, 7.78, 6.744], [8.757, 6.297, 16.452], [9.568, 1.244, 12.035], [9.597, 4.846, 9.87], [5.298, 7.398, 11.019], [2.364, 3.75, 12.48], [4.824, 8.987, 5.596], [7.979, 6.825, 7.162], [0.277, 5.631, 19.496], [4.824, 5.986, 10.203], [0.254, 4.657, 11.001], [10.348, 5.186, 8.397], [2.89, 1.945, 9.866], [8.339, 7.571, 10.093], [9.706, 1.882, 8.118], [1.493, 2.579, 10.292], [7.346, 4.552, 13.029], [8.701, 6.06, 10.486], [5.014, 4.557, 7.912], [2.677, 9.868, 15.197], [10.426, 5.354, 6.782], [1.465, 5.712, 6.33], [1.074, 3.409, 11.612], [2.337, 9.235, 9.352], [2.702, 5.34, 8.607], [8.49, 3.633, 9.992], [10.083, 3.88, 6.225], [3.095, 9.924, 16.823], [9.359, 0.531, 8.952], [7.016, 2.098, 6.102], [4.957, 0.007, 6.203], [5.346, 5.989, 5.654], [6.513, 0.741, 8.572], [1.21, 9.049, 8.235], [5.143, 7.518, 6.263], [9.977, 2.309, 6.571], [6.746, 7.876, 10.408], [9.911, 10.312, 12.742], [10.001, 3.982, 17.528], [9.336, 6.486, 6.286], [7.905, 10.429, 8.59], [3.265, 0.669, 10.875], [2.366, 6.455, 7.48], [0.948, 1.643, 6.236], [2.612, 0.735, 14.349], [6.162, 1.272, 10.056], [7.331, 5.355, 7.351], [1.533, 9.161, 11.744], [8.602, 1.874, 5.762], [3.96, 3.302, 9.864], [1.222, 7.476, 8.026], [6.362, 3.542, 5.702], [3.753, 7.246, 7.126], [2.174, 0.802, 6.916], [2.562, 5.155, 15.529], [5.979, 4.816, 6.632], [10.334, 9.829, 8.511], [5.356, 10.391, 7.801], [4.13, 4.898, 9.228], [1.809, 9.721, 6.888], [4.162, 8.576, 10.998], [3.496, 2.958, 17.209], [3.577, 0.885, 6.096], [9.5, 0.936, 10.478], [4.418, 2.487, 15.977], [-0.05, 8.844, 12.136], [8.545, 7.534, 8.481], [7.156, 5.791, 22.602], [0.232, 0.618, 16.249], [1.904, 6.91, 22.899], [1.992, 7.336, 20.468], [8.276, 0.435, 17.192], [8.906, 1.658, 22.9], [8.795, 6.867, 20.787], [7.154, 8.317, 22.41], [1.979, 3.332, 15.242], [3.654, 4.326, 23.999], [3.646, 3.07, 22.416], [5.405, 8.282, 24.362], [1.904, 1.661, 22.9], [8.328, 4.281, 19.774], [5.406, 6.908, 22.894], [3.654, 9.575, 23.997], [1.907, 5.476, 24.429], [9.264, 2.573, 15.127], [3.816, 7.344, 18.498], [0.151, 8.316, 22.413], [7.048, 2.576, 20.164], [2.176, 6.146, 18.435], [3.932, 3.32, 20.374], [5.408, 5.474, 24.422], [0.153, 3.067, 22.418], [8.746, 8.657, 18.731], [7.052, 5.895, 20.308], [5.406, 1.659, 22.899], [8.905, 3.031, 24.37], [1.902, 8.283, 24.368], [5.405, 10.723, 24.425], [1.906, 10.725, 24.426], [3.654, 0.544, 22.607], [7.154, 3.067, 22.415], [2.108, 2.18, 17.517], [8.09, 4.617, 17.414], [9.044, 10.757, 19.149], [7.602, 7.872, 17.186], [3.804, 8.203, 20.328], [3.862, 4.915, 14.55], [2.763, 6.705, 16.25], [0.154, 9.572, 23.998], [7.155, 9.571, 23.996], [8.906, 10.721, 24.427], [1.018, 5.455, 15.078], [0.28, 9.783, 19.866], [5.46, 7.097, 20.775], [0.388, 2.599, 16.376], [8.739, 8.711, 15.723], [7.156, 0.542, 22.608], [7.435, 2.877, 14.276], [4.321, 8.18, 16.583], [8.904, 8.28, 24.365], [-0.132, 7.73, 19.793], [4.356, 2.613, 18.525], [7.156, 4.325, 23.995], [2.518, 4.549, 19.712], [8.904, 5.474, 24.424], [5.309, 1.839, 20.865], [0.156, 4.323, 24.002], [2.068, 1.904, 20.511], [5.404, 3.034, 24.367], [7.074, 6.204, 18.357], [0.156, 0.54, 22.607], [0.157, 5.789, 22.609], [1.904, 3.034, 24.372], [8.907, 6.908, 22.896], [3.646, 8.319, 22.413], [8.886, 1.73, 20.718], [3.654, 5.793, 22.608], [3.587, 10.027, 19.775], [6.85, 1.172, 15.252], [3.915, 8.88, 14.766], [0.142, 2.363, 12.45], [6.723, 3.066, 11.118], [-0.112, 1.696, 18.605], [0.164, 7.34, 15.407], [7.096, 2.856, 18.038], [0.749, 7.502, 17.952], [6.996, 4.261, 15.691], [1.275, 9.076, 15.039], [5.958, 7.088, 15.929], [5.992, 5.776, 14.212], [6.214, 0.988, 17.319], [10.255, 7.724, 13.245], [6.005, 9.206, 17.324], [0.089, 3.603, 19.931], [3.473, 2.602, 13.949], [2.992, 4.549, 17.112], [5.708, 4.336, 20.348], [5.527, 6.941, 12.534], [5.682, 2.728, 12.982], [8.136, 1.802, 12.558], [1.914, 0.447, 18.955], [7.047, 0.649, 19.322], [9.022, 10.699, 15.251]]}, "run_times": ["melt and quench of 2 cells with the learned potential PET-MAD, 64 runs (168 atoms): 2,161 to 6,933 s each on 4 vCPUs (AMD EPYC, Intel Xeon).", "r²SCAN relaxation, 127 runs (168 atoms): 713 to 6,654 s each on 16 vCPUs (AMD EPYC, Intel Xeon).", "HSE06 single point, 4 runs (168 atoms): 959 to 1,657 s each on 16 vCPUs (AMD EPYC, Intel Xeon).", "r²SCAN relaxation, with no result as it passed its time limit: 21,604 s on 16 vCPUs (Intel Xeon)."]}